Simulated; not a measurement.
{"formula": "Ni5(SeO3)4Br2", "space_group": "P-1", "property": "lattice thermal conductivity", "of": {"temperature_K": 300}, "method": {"name": "the phonons' Boltzmann equation with three-phonon, four-phonon and isotope scattering but none by spins, and wave-like tunnelling between branches, on forces from r²SCAN+U", "program": "The DFT code, phono3py 4.13 and FourPhonon 1.3, with our own scripts for the force constants", "known_error": "In our test of r²SCAN near 300 K on 44 crystals that are bonded in three dimensions, it lay typically 13% above single crystals' measured values and 50% above polycrystals', and one in ten was off by a factor of 2. None of those was a metal or a magnet, or held hydrogen."}, "notes": ["The conductivity is a mean over directions, for the perfect lattice as it is at 0 K, whether or not that survives to this temperature.", "The force constants were fitted to the forces in 70 randomly displaced supercells, with Born charges found by perturbation theory with PBEsol+U, on the crystal as relaxed in that, with a U of 6.2 eV on Ni.", "The forces are those of the antiferromagnetic state that was calculated, at 0 K. Heat that the spins carry is left out, and so is their scattering of phonons. That scattering would lower the lattice's part, above all where the spins are disordered. In our test at 300 K, MnF₂, MnO and MnTe, and NiO and Fe₂O₃ with a U, came out at 0.7 to 1.4 times their measured conductivities, but Cr₂O₃ at 3.4 times.", "The strongest bonds set the cubic forces' share, which says little of a loosely held atom.", "The carriers' medians are weighted by the heat that each mode carries, and that of the free path needn't be the product of the other two. These medians follow whichever modes still carry the heat, so more scattering can raise them.", "Branches are counted from the lowest at each wavevector.", "The phonons' mesh has 245 wavevectors, and a listed mode's share of the heat is that of all its equivalent wavevectors together. The modes nearest Γ also stand for the longer waves that the mesh misses, so their shares, and those of the lowest frequencies, depend on the mesh.", "Tunnelling between branches is in the conductivity, and is left out of the shares of the heat and of the medians.", "An element's sites are numbered in the order in which the structure lists them.", "The heat capacity and the diffusivity too are the vibrations' alone.", "Wavevectors q are in the reciprocal axes of the conventional cell.", "The remaining notes are on the crystal's structure and ground state.", "In our tests on oxides of divalent Mn or Ni, the gap in r²SCAN with a U was mostly too narrow, by up to 1.8 eV.", "r²SCAN+U can choose the wrong magnetic order, or give one to a crystal that really has none."], "caution": "Some of these results are doubtful; see the notes after them.", "structure": {"cell": {"a": 6.451, "b": 7.652, "c": 7.696, "alpha": 68.07, "beta": 74.02, "gamma": 81.64}, "sites": [["Ni", "1a", 0, 0, 0], ["Ni", "2i", 0.1314, 0.6913, 0.4173], ["Ni", "2i", 0.3232, 0.8748, 0.6474], ["Se", "2i", 0.206, 0.1652, 0.23], ["Se", "2i", 0.3401, 0.3058, 0.6888], ["Br", "2i", 0.2014, 0.6649, 0.0228], ["O", "2i", 0.0413, 0.7991, 0.63], ["O", "2i", 0.1633, 0.4049, 0.5438], ["O", "2i", 0.1598, 0.9596, 0.2097], ["O", "2i", 0.2657, 0.0775, 0.7826], ["O", "2i", 0.3595, 0.0934, 0.3934], ["O", "2i", 0.4223, 0.7006, 0.4773]], "relaxed_in": "r²SCAN+U (U = 2.4 eV on Ni)", "starting_structure": "a measured one from the Crystallography Open Database"}, "values": {"conductivity_W_per_m_K": 2.4, "conductivity_by_axis_W_per_m_K": {"a": 3.0, "b": 2.5, "c": 1.6}, "principal_conductivities_W_per_m_K": [1.5, 2.5, 3.1], "isotopically_pure_conductivity_W_per_m_K": 2.4, "conductivity_in_100_nm_grains_W_per_m_K": 1.7, "conductivity_by_axis_within_one_100_nm_grain_W_per_m_K": {"a": 2.2, "b": 1.6, "c": 1.2}, "frequency_below_which_heat_is_carried_in_100_nm_grains_cm-1": {"50%": 49, "90%": 205}, "percent_of_heat_by_the_lowest_three_branches_in_100_nm_grains": 64, "lattice_thermal_diffusivity_mm2_per_s": 1.1, "isochoric_heat_capacity_MJ_per_m3_K": 2.2, "heat_carriers": {"median_free_path_nm": 40, "median_speed_km_per_s": 2.4, "median_lifetime_ps": 15, "percent_of_heat_capacity_that_carries_half_the_heat": 0.39}, "frequency_below_which_heat_is_carried_cm-1": {"50%": 41, "90%": 153}, "percent_of_heat_by_frequency_cm-1": {"0 to 25": 23, "25 to 50": 46, "50 to 75": 8, "75 to 100": 5, "100 to 125": 5, "125 to 150": 2, "150 to 175": 2, "175 to 200": 2, "200 to 225": 2, "225 to 250": 1, "over 250": 4}, "percent_of_heat_by_branch": {"1": 20, "2": 36, "3": 20, "4": 1, "5": 1, "6": 1, "7 to 69": 21}, "modes_that_carry_the_most_heat": [{"branch": 2, "at": "q = (0, 1/7, 0)", "equivalent_wavevectors": 2, "frequency_cm-1": 18, "speed_km_per_s": 2.7, "lifetime_ps": 120, "percent_of_heat": 6.2}, {"branch": 2, "at": "q = (1/7, 0, 0)", "equivalent_wavevectors": 2, "frequency_cm-1": 21, "speed_km_per_s": 2.7, "lifetime_ps": 84, "percent_of_heat": 5.3}, {"branch": 3, "at": "q = (1/7, 0, 0)", "equivalent_wavevectors": 2, "frequency_cm-1": 43, "speed_km_per_s": 4.8, "lifetime_ps": 20, "percent_of_heat": 3.9}, {"branch": 3, "at": "q = (0, 1/7, 0)", "equivalent_wavevectors": 2, "frequency_cm-1": 31, "speed_km_per_s": 4.4, "lifetime_ps": 28, "percent_of_heat": 3.8}, {"branch": 1, "at": "q = (0, 1/7, 0)", "equivalent_wavevectors": 2, "frequency_cm-1": 14, "speed_km_per_s": 2.0, "lifetime_ps": 110, "percent_of_heat": 3.1}, {"branch": 3, "at": "q = (1/7, −1/7, 0)", "equivalent_wavevectors": 2, "frequency_cm-1": 49, "speed_km_per_s": 3.8, "lifetime_ps": 21, "percent_of_heat": 2.1}, {"branch": 3, "at": "q = (1/7, 1/7, 0)", "equivalent_wavevectors": 2, "frequency_cm-1": 49, "speed_km_per_s": 4.2, "lifetime_ps": 16, "percent_of_heat": 2.0}, {"branch": 2, "at": "q = (0, 0, 1/5)", "equivalent_wavevectors": 2, "frequency_cm-1": 23, "speed_km_per_s": 2.4, "lifetime_ps": 36, "percent_of_heat": 1.9}], "heat_capacity_weighted_anharmonic_linewidth_percent_of_frequency": 2.6, "cubic_forces_at_classical_thermal_displacements_percent_of_harmonic": 15, "four_phonon_percent_of_heat_carrying_phonons_scattering": 12, "tunnelling_percent_of_conductivity": 13}, "ground_state": {"method": "r²SCAN+U", "program": "dft", "energy_above_hull_meV_per_atom": 0, "magnetic_order": "antiferromagnetic"}, "notes_on_the_results": {"notes": ["Those differ slightly, which adds to the error of any difference between the runs, and can by itself fail a check.", "The direction of the lowest principal value lies 11° from the normal to a and b.", "The conductivity would be 14% higher without four-phonon scattering, and unchanged in the relaxation-time approximation.", "Our own correction for the longest sound waves, which phono3py's mesh samples poorly, gives 17% of the conductivity.", "The grains' walls are taken to scatter every phonon. The conductivity in grains includes 0.30 W/(m K) of tunnelling, which was calculated again with the walls' scattering added to the modes' widths. The values by axis within one grain include tunnelling.", "Tunnelling isn't calculated again for the mean values without four-phonon scattering and with one isotope of each element, but is held at 0.30 W/(m K).", "By the fitted force constants, the lowest optical mode at Γ is 71 cm⁻¹, moving the atoms mostly along a, with 92% of its kinetic energy on Br; and the lowest mode of the waves that double the cell, at q = (0, 0, 1/2), is 33 cm⁻¹, with 33% of its kinetic energy on Se (19% on Se1 and 14% on Se2), 23% on Ni (13% on Ni3 and 10% on Ni2), 23% on Br and 21% on O. Under 40 cm⁻¹ the fit can be off by tens of cm⁻¹, and can hide a weak instability. A mode can be low because its atoms are heavy, so these shares needn't show which atom is held most loosely.", "A separate calculation of its harmonic spectrum, by frozen waves, found no imaginary mode at its own wavevectors."]}, "run_times": {"this_property": ["Drawing of randomly displaced supercells: 6 s on 4 vCPUs (AMD EPYC).", "r²SCAN+U single point, 74 runs (spin-polarised): from 34 s (138 atoms, 2 k-points) to 12 min (230 atoms, 4 k-points) on 16 vCPUs, summing to 2.9 h.", "PBEsol+U single point, 3 runs (46 atoms, spin-polarised): from 8 s (18 k-points) to 29 s (72 k-points) on 16 vCPUs, summing to 61 s.", "PBEsol+U search for the lowest filling of the orbitals (46 atoms, 6 k-points, spin-polarised, light settings): 3.0 min on 16 vCPUs (Intel Xeon).", "PBEsol+U single point, 2 runs (46 atoms, 18 k-points, spin-polarised): 88 s to 5.5 min each on 16 vCPUs (AMD EPYC).", "PBEsol+U relaxation (46 atoms, 18 k-points, spin-polarised, 6 steps): 20 s on 16 vCPUs (AMD EPYC).", "PBEsol+U single point with band energies, 3 runs (46 atoms, 72 k-points, spin-polarised): from 47 s (bands at 15 k-points) to 88 s (bands at 77 k-points) on 16 vCPUs, summing to 3.6 min.", "PBEsol+U DFPT permittivity and Born charges with their ground state (46 atoms, 18 k-points, further k-points of its own for the field's response, spin-polarised): 2.1 min on 16 vCPUs (AMD EPYC).", "phono3py and FourPhonon, phonon Boltzmann transport with three-phonon scattering and randomly sampled four-phonon processes, after a fit of force constants to given forces (23 atoms, 245 three-phonon q-points): 24 min on 16 vCPUs (Intel Xeon).", "Together these used 58 vCPU-hours."]}}